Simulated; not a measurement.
{"material": "amorphous Fe₆₅B₂₉P₆", "nominal_atomic_percent": {"B": 29.0, "Fe": 65.0, "P": 6.0}, "how_its_cells_were_made": "The learned potential PET-OMat-S 1.0 cooled 4 melts of about 100 atoms (starting temperature 2300 to 2500 K) at 64 to 68 K/ps, with its pressure corrected to DFT's, to 45% of their starting temperature, and then to 300 K in a few ps. VASP, in r²SCAN at one k-point, with collinear spin from a ferromagnetic start, then relaxed each glass's atoms and volume at 0 K. So fast a quench leaves more disorder than a real glass has, and the composition may really crystallise or unmix.", "cell": "Number 4 of 4. One cell's values scatter about the glass's.", "atoms_in_the_cell": {"B": 30, "Fe": 67, "P": 6}, "structure": {"method": "A learned potential's quench, relaxed in r²SCAN by VASP.", "cubic_cell_side_angstrom": 10.046, "positions_angstrom": {"B": [[0.41, 7.06, 8.01], [8.04, 4.44, 2.82], [9.08, 2.06, 0.89], [3.77, 6.81, 8.08], [3.34, 0.07, 6.7], [1.05, 4.36, 1.58], [4.68, 3.96, 5.72], [0.91, 9.55, 4.96], [1.59, 9.6, 6.56], [0.16, 0.53, 6.28], [5.72, 3.29, 7.02], [1.53, 2.14, 3.57], [8.6, 4.36, 6.88], [1.08, 4.82, 9.97], [8.25, 9.1, 9.35], [0.64, 3.32, 4.63], [6.9, 3.13, 3.14], [3.19, 6.86, 1.01], [9.16, 9.66, 2.98], [9.67, 6.79, 4.75], [5.83, 9.31, 1.16], [6.39, 6.99, 6.37], [7.46, 3.03, 6.82], [7.93, 0.47, 8.36], [4.14, 6.1, 9.71], [9.59, 1.08, 7.78], [3.87, 4.68, 4.29], [0.53, 8.02, 9.52], [7.36, 8.49, 0.68], [3.94, 1.02, 2.87]], "Fe": [[1.9, 8.74, 0.88], [8.56, 7.02, 9.32], [0.04, 2.77, 6.63], [9.15, 4.59, 0.75], [9.37, 8.62, 1.15], [9.89, 0.44, 9.68], [3.53, 2.64, 9.53], [6.6, 4.95, 6.22], [2.06, 6.45, 9.31], [1.91, 6.25, 4.41], [6.15, 2.47, 5.02], [4.06, 8.22, 9.74], [5.87, 1.18, 2.68], [7.54, 0.68, 0.54], [5.73, 0.47, 6.86], [0.84, 2.79, 0.08], [3.98, 5.97, 2.71], [6.15, 9.29, 9.14], [4.04, 0.35, 1.01], [2.01, 1.37, 5.51], [3.67, 2.5, 4.22], [4.45, 0.3, 4.8], [0.45, 0.77, 1.91], [2.17, 6.17, 6.93], [1.66, 1.19, 7.92], [8.45, 3.55, 4.77], [4.28, 4.67, 7.86], [5.93, 6.62, 8.41], [4.65, 8.38, 7.07], [2.51, 2.32, 1.82], [0.68, 7.76, 6.05], [0.21, 5.09, 5.85], [7.22, 8.95, 2.75], [8.52, 6.57, 6.84], [9.91, 3.05, 2.58], [7.25, 4.51, 8.48], [8.74, 8.92, 5.0], [5.76, 7.13, 0.99], [8.72, 2.61, 8.81], [4.71, 3.45, 2.32], [9.67, 9.01, 7.73], [3.97, 0.4, 8.64], [3.94, 2.21, 6.89], [2.49, 4.06, 5.77], [8.14, 1.11, 6.32], [9.92, 1.22, 4.37], [7.32, 8.67, 7.17], [2.25, 0.07, 3.31], [1.89, 3.72, 8.05], [2.26, 8.51, 8.08], [2.95, 4.68, 0.77], [8.14, 6.71, 2.0], [7.26, 3.14, 1.08], [5.22, 4.35, 0.05], [2.89, 8.55, 5.22], [0.48, 8.19, 3.43], [9.93, 5.04, 8.38], [9.83, 5.34, 3.31], [5.9, 8.35, 4.95], [5.96, 4.76, 3.96], [6.32, 2.05, 8.53], [0.78, 6.51, 1.35], [4.55, 8.81, 2.74], [7.66, 6.54, 4.52], [2.11, 4.2, 3.27], [4.4, 6.2, 5.78], [8.16, 1.43, 2.89]], "P": [[5.9, 6.93, 3.23], [5.42, 1.98, 0.5], [7.1, 5.46, 0.4], [2.59, 7.74, 2.81], [2.09, 0.82, 0.07], [6.81, 0.27, 4.7]]}}, "density": {"method": "The volume that VASP's r²SCAN gave after the learned potential's quench.", "known_error": "Against 31 measured amorphous metals it was 3% high on average, and its root-mean-square error in a change was 9%.", "g_per_cm3": 6.96}}